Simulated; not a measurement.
{"material": "amorphous Si₅₇Al₄₃ oxynitride with 10% N", "nominal_atomic_percent": {"Al": 15.93, "N": 6.3, "O": 56.67, "Si": 21.11}, "how_its_cells_were_made": "The learned potential PET-MAD-S 1.6 cooled 6 melts of about 101 atoms (starting temperature 3900 to 4200 K) at 86 to 93 K/ps, with its pressure corrected to DFT's, to 45% of their starting temperature, and then to 300 K in a few ps. VASP, in r²SCAN+rVV10 without spin, then relaxed each glass's atoms and volume at 0 K. Springs kept the hot anions from pairing. So fast a quench leaves more disorder than a real glass has, and the composition may really crystallise or unmix.", "cell": "Number 1 of 6. One cell's values scatter about the glass's.", "atoms_in_the_cell": {"Al": 16, "N": 6, "O": 57, "Si": 21}, "structure": {"method": "A learned potential's quench, last relaxed in r²SCAN+rVV10 by our DFT code.", "cubic_cell_side_angstrom": 10.815, "positions_angstrom": {"Al": [[9.47, 3.74, 8.96], [10.51, 9.34, 3.88], [3.51, 7.93, 0.86], [10.17, 5.58, 7.19], [9.79, 0.56, 1.46], [10.36, 6.11, 3.96], [6.29, 9.34, 6.0], [4.81, 4.22, 8.18], [1.97, 5.18, 6.18], [5.6, 6.11, 5.85], [9.9, 2.87, 3.21], [8.7, 8.18, 5.62], [8.11, 7.64, 8.14], [3.09, 9.34, 3.68], [4.28, 4.2, 10.79], [9.87, 6.58, 10.34]], "N": [[2.56, 4.21, 10.15], [2.93, 3.64, 7.51], [1.34, 9.89, 3.29], [5.27, 7.76, 0.37], [6.87, 7.25, 2.58], [5.7, 5.23, 4.17]], "O": [[9.35, 7.16, 1.1], [1.96, 10.75, 9.37], [5.14, 7.95, 6.07], [4.92, 5.49, 9.72], [2.43, 4.55, 4.57], [8.97, 2.9, 4.64], [5.71, 0.05, 6.43], [6.91, 3.54, 2.53], [9.4, 5.54, 8.96], [7.65, 8.87, 6.96], [5.81, 5.11, 7.17], [3.26, 6.38, 6.55], [2.61, 1.56, 2.71], [3.2, 8.94, 7.71], [0.25, 5.46, 0.08], [1.23, 10.44, 6.86], [5.28, 3.12, 9.68], [10.18, 1.43, 6.49], [8.52, 5.6, 3.07], [9.34, 7.12, 6.96], [2.07, 4.41, 1.85], [7.36, 6.79, 5.29], [9.17, 10.66, 10.8], [4.71, 4.38, 1.62], [7.33, 9.43, 4.53], [4.16, 10.73, 3.91], [0.17, 5.62, 5.6], [6.67, 7.17, 8.88], [9.18, 10.14, 2.75], [1.11, 6.49, 3.21], [9.85, 10.27, 8.27], [0.37, 9.05, 10.38], [1.06, 5.27, 7.84], [3.41, 0.83, 7.64], [9.9, 9.75, 5.58], [0.83, 0.41, 0.96], [8.06, 3.01, 9.63], [3.04, 1.88, 5.32], [2.75, 8.54, 5.14], [6.49, 1.04, 8.79], [9.34, 3.87, 7.12], [0.0, 4.32, 3.31], [9.72, 7.76, 4.18], [4.83, 2.59, 3.61], [7.2, 0.98, 3.14], [10.81, 1.39, 2.98], [2.52, 6.64, 0.52], [8.96, 2.2, 1.73], [5.15, 2.53, 7.01], [4.19, 8.33, 2.58], [7.64, 1.9, 6.62], [0.3, 3.12, 9.03], [9.13, 8.13, 9.52], [6.52, 9.7, 1.97], [7.25, 5.86, 0.32], [2.79, 9.49, 0.69], [6.6, 1.69, 0.6]], "Si": [[6.68, 2.23, 9.88], [1.67, 3.96, 8.73], [7.08, 6.14, 3.83], [8.03, 6.48, 1.62], [5.73, 8.29, 1.89], [7.53, 10.21, 3.13], [3.52, 2.21, 6.81], [9.03, 2.55, 6.18], [1.35, 0.59, 2.6], [3.73, 1.46, 3.9], [7.32, 2.11, 1.98], [9.77, 9.62, 9.75], [6.27, 1.32, 7.2], [1.78, 5.23, 0.46], [1.58, 4.94, 3.27], [10.46, 10.69, 6.82], [5.4, 4.0, 3.03], [3.49, 7.97, 6.41], [6.02, 6.6, 10.21], [1.55, 10.09, 10.76], [2.47, 10.39, 7.88]]}}, "density": {"method": "The volume that VASP's r²SCAN+rVV10 gave after the learned potential's quench.", "known_error": "It was 4% from the measured density (root mean square) in 45 oxide glasses and dense films.", "g_per_cm3": 2.65}, "thermal_conductivity": {"method": "Calculated by the harmonic theory of Allen and Feldman, in r²SCAN+rVV10 without spin, by our plane-wave PAW DFT code. That relaxed the cell's atoms again at its volume, to 0.003 eV/Å, and found its force constants by perturbation theory, at 500 eV and Γ. They were interpolated to 4×4×4 wavevectors, with the long-ranged forces of the Born charges. A mode's diffusivity sums its couplings to the others by the heat flux, and we gave that sum's delta function a Gaussian's standard deviation of 1.5 meV, which is four spacings of the lower half of the modes. The modes have Bose–Einstein statistics, and the structure is frozen at every temperature. Anharmonicity, the long free paths of sound waves, any electrons' heat and a film's interfaces are left out.", "known_error": "It usually reads low, and it failed its check on films. For about 55 bulk oxide glasses at room temperature, it gave a median 0.8 of the measured value, and 0.65 to 1.1 for eight in ten. About a quarter of those were measured as diffusivities, which we multiplied by our own heat capacities. For 19 oxide and nitride films the median was 0.8 too, but that range was 0.5 to 1.6, and it predicted the changes between one laboratory's films no better than assuming none. In–Zn and In–Ga–Zn oxides read 0.45 to 0.75, and no oxide of Hf or Zr could be checked. Other temperatures are nearly unchecked, and the cold values can be much lower still, as Si₃N₄'s was at 100 K.", "at_300_k_w_per_m_k": 1.06, "along_x_y_and_z_at_300_k_w_per_m_k": [1.1, 0.921, 1.16], "by_temperature_w_per_m_k": {"100 K": 0.464, "150 K": 0.688, "200 K": 0.852, "250 K": 0.971, "300 K": 1.06, "400 K": 1.18, "500 K": 1.25, "600 K": 1.3}}, "dielectric_response": {"method": "Perturbation theory in r²SCAN+rVV10 by our DFT code, on a shifted 2×2×2 mesh, with the ions' part from the harmonic modes at Γ. One soft mode can dominate that part in a cell.", "known_error": "These weren't themselves checked against measurements. In 356 oxide cells both constants were a median 2% above those of a method in VASP, whose static constant erred by about 25% against measured oxides. That one was 1.6 to 1.8 times too high for five of nine films with much La or Zr, and only 0.4 to 0.6 of the four highest measured constants, those of Nb₂O₅, SrTa₂O₆, LaLuO₃ and a bismuth borate.", "electronic_dielectric_constant": 2.55, "static_dielectric_constant": 6.05, "mean_born_charges_e": {"Al": 2.76, "N": -2.01, "O": -1.73, "Si": 3.15}}, "run_times": ["r²SCAN+rVV10 relaxation, perturbation theory with a field and Allen–Feldman sums in our DFT code (100 atoms): 348 s on 16 vCPUs (AMD EPYC)."]}